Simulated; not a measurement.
{"formula": "Mn3Ni", "space_group": "Fm-3m", "property": "plasma frequency and Fermi velocity", "method": {"name": "r²SCAN", "program": "The DFT code and BoltzTraP2 26.3.1", "known_error": "In our tests on 28 metals, its plasma frequencies missed the measured ones by 13% in the median and were mostly too high, most of all in the magnets Fe and FeSn, at 1.7 and 2.6 times the measured."}, "notes": ["BoltzTraP2 interpolated the bands from 145 irreducible k-points. The sums over the Fermi surface are at 300 K, without spin–orbit coupling. The plasma frequency is Drude's, unscreened. All electrons are taken to have one mean free path λ, which isn't calculated. Correlations that make electrons heavier are left out.", "These are the figures of the magnetic order that is given, and can change much with that order.", "The remaining notes are on the crystal's structure and ground state.", "r²SCAN can give a metal moments that are too large, or that the real one lacks, and can choose the wrong order.", "r²SCAN's large moments on Mn made several metals' volumes over 5% too large in our tests."], "caution": "The crystal's structure or ground state is in some doubt; see the notes after the results.", "values": {"plasma_frequency_eV": 5.15, "rms_fermi_velocity_1e5_m_per_s": 4.37, "resistivity_times_mean_free_path_1e-16_ohm_m2": 8.7, "spin_polarisation_of_current_percent": 25}, "structure": {"cell": {"a": 5.967}, "sites": [["Mn", "4a", 0, 0, 0], ["Mn", "8c", 0.25, 0.25, 0.25], ["Ni", "4b", 0.5, 0.5, 0.5]], "relaxed_in": "r²SCAN", "starting_structure": "a calculated one from the Alexandria database"}, "ground_state": {"method": "r²SCAN", "program": "dft", "energy_above_hull_meV_per_atom": 28, "magnetic_order": "ferrimagnetic"}, "notes_on_the_results": {"notes": ["The mean plasma frequency is 4.07 eV for the majority spin and 3.16 eV for the minority spin, which add in squares. In these sums the two spins have 0.31 and 0.40 states per eV and atom, with root-mean-square velocities of 5.22 and 3.57 × 10⁵ m/s. With one relaxation time, the current's spin polarisation is 25%, in favour of the majority spin.", "The remaining notes are on the crystal's structure and ground state.", "The crystal's relaxation moved far from the starting structure.", "The crystal's relaxation began in space group I4/mmm with 4 atoms in the primitive cell, and ended within 0.03 Å of the higher symmetry of space group Fm-3m.", "Another structure of this formula, one built by analogy with a form of Mn₃Fe, in space group P4/mmm, lies 21 meV per atom below the crystal."]}, "run_times": {"this_property": ["r²SCAN single point with band energies, 3 runs (4 atoms, 16×16×16 k-mesh, spin-polarised): from 12 s (bands at 56 k-points) to 18 s (bands at 320 k-points) on 4 vCPUs (AMD EPYC), summing to 46 s.", "BoltzTraP2, band interpolation and Boltzmann transport, 2 runs (4 atoms, 8 bands): 9 s (56 irreducible k-points) and 12 s (145 irreducible k-points) on 4 vCPUs (AMD EPYC).", "Together these used 4.5 vCPU-minutes."]}}